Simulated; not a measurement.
{"formula": "SrFe2(P2O7)2", "space_group": "P-1", "property": "phonon spectrum", "method": {"name": "harmonic phonons by finite displacements in r²SCAN+U", "program": "The DFT code for the forces and phonopy 4.13 for the interpolation, with our own scripts for the force constants and sums", "known_error": "In our tests of r²SCAN on magnetic insulators, mostly with a U, the highest optical frequency at Γ, without any longitudinal shift, was typically 1% from the measured one and at worst 35% (17 crystals), and the entropy, which lacks the spins' part, up to 22% too low (4)."}, "notes": ["The force constants are from frozen waves at 8 distinct wavevectors, on a superlattice that is at least 9 Å across.", "The LO–TO splitting is from Born charges and ε∞ found by perturbation theory with PBEsol+U, on the crystal as relaxed in PBEsol+U, with a U of 3.5 eV on Fe, so the longitudinal modes and the highest frequency are less sure than the rest.", "The optical frequencies at Γ are without the shift of the longitudinal modes.", "On a superlattice under 10 Å across the displacements may be off by 5% or more, since it has few of the long waves on which they rest.", "The sums over the modes are given whether or not the crystal survives to each temperature, and leave out anharmonicity, thermal expansion and the spins' part.", "The forces are those of its calculated ferrimagnetic order at 0 K.", "An instability between the calculated wavevectors could be missed, as could a weak one to a uniform strain.", "The Debye temperature is that of a Debye spectrum with the same mean frequency, and can lie far from the usual one, which rests on the sound waves.", "The dispersion's lines are in the reciprocal axes of the conventional cell, and run from Γ up to the wave that doubles the primitive cell. A point with * is interpolated, which is least sure for the lowest branches, and can make a real mode imaginary. At ζ = 0 the longitudinal modes have their shift for that direction. On a superlattice under 10 Å across, a low mode with * can be off by half or more, as one was in our test of HfVGe.", "Wavevectors q are in the reciprocal axes of the conventional cell.", "The remaining notes are on the crystal's structure and ground state.", "In our tests on oxides, the gap in r²SCAN with a U missed measured ones by 0.5 eV on average, and was about as often too wide as too narrow.", "r²SCAN+U can choose the wrong magnetic order, or give one to a crystal that really has none."], "values": {"has_imaginary_modes": false, "highest_frequency_cm-1": 1264, "optical_frequencies_at_gamma_cm-1": [51, 83, 95, 115, 130, 137, 149, 171, 178, 189, 198, 203, 205, 225, 227, 233, 245, 247, 253, 258, 285, 298, 317, 318, 348, 354, 388, 390, 405, 419, 435, 453, 488, 488, 511, 524, 524, 533, 554, 559, 568, 592, 616, 618, 738, 760, 932, 937, 993, 1004, 1020, 1034, 1035, 1048, 1090, 1102, 1137, 1138, 1154, 1234], "highest_longitudinal_frequency_at_gamma_cm-1": 1261, "frequencies_at_zone_boundary_cm-1": {"q = (0, 1/2, 0)": [44, 68, 81, 90, 96, 121, 123, 136, 147, 156, 164, 175, 180, 190, 194, 214, 217, 220, 229, 246, 257, 266, 266, 284, 292, 306, 306, 345, 349, 387, 400, 410, 421, 442, 456, 490, 491, 520, 524, 537, 545, 552, 565, 578, 589, 625, 637, 731, 756, 934, 964, 998, 1012, 1034, 1041, 1041, 1054, 1092, 1103, 1143, 1152, 1199, 1236], "q = (0, 0, 1/2)": [44, 49, 70, 75, 89, 100, 110, 121, 133, 147, 151, 167, 181, 203, 207, 213, 218, 231, 240, 246, 255, 267, 270, 279, 294, 325, 329, 346, 355, 392, 403, 408, 428, 447, 453, 487, 490, 516, 519, 524, 530, 552, 558, 579, 595, 618, 618, 749, 756, 930, 939, 1008, 1014, 1032, 1035, 1046, 1056, 1096, 1097, 1133, 1147, 1222, 1229], "q = (0, 1/2, 1/2)": [50, 74, 78, 83, 94, 116, 125, 134, 138, 151, 166, 177, 182, 191, 200, 209, 221, 224, 232, 239, 253, 266, 272, 282, 285, 297, 329, 342, 351, 376, 384, 417, 423, 444, 444, 490, 492, 522, 524, 540, 543, 548, 563, 573, 600, 610, 646, 733, 752, 937, 952, 1003, 1023, 1025, 1029, 1048, 1066, 1099, 1103, 1135, 1163, 1181, 1236], "q = (1/2, 1/2, 1/2)": [58, 70, 104, 105, 111, 124, 127, 133, 144, 164, 180, 183, 185, 197, 201, 205, 215, 223, 229, 249, 253, 266, 272, 288, 299, 300, 317, 332, 343, 359, 381, 403, 415, 434, 439, 489, 491, 508, 517, 535, 544, 558, 560, 589, 598, 613, 633, 743, 752, 931, 934, 992, 1007, 1019, 1039, 1044, 1055, 1108, 1116, 1130, 1157, 1201, 1255], "q = (1/2, 0, 0)": [59, 72, 95, 103, 113, 124, 136, 155, 158, 165, 170, 176, 181, 199, 209, 212, 223, 223, 239, 245, 253, 258, 271, 283, 293, 300, 311, 334, 337, 356, 369, 411, 412, 435, 437, 486, 491, 511, 534, 551, 559, 559, 568, 582, 594, 615, 620, 735, 749, 929, 937, 1000, 1013, 1023, 1029, 1045, 1051, 1111, 1124, 1142, 1152, 1198, 1251], "q = (1/2, 1/2, 0)": [64, 71, 85, 108, 109, 124, 136, 142, 146, 147, 158, 173, 189, 194, 206, 215, 217, 230, 231, 243, 243, 271, 279, 284, 299, 312, 329, 335, 345, 349, 388, 398, 418, 429, 446, 484, 491, 506, 518, 537, 548, 551, 563, 581, 597, 620, 629, 738, 757, 929, 937, 1006, 1008, 1019, 1034, 1039, 1044, 1106, 1116, 1137, 1160, 1198, 1262], "q = (1/2, 0, 1/2)": [65, 79, 82, 105, 109, 123, 132, 153, 156, 163, 174, 177, 197, 200, 202, 212, 213, 223, 232, 244, 250, 271, 279, 281, 299, 301, 306, 321, 344, 349, 382, 400, 424, 433, 441, 483, 491, 511, 530, 535, 559, 563, 570, 581, 601, 616, 618, 739, 746, 931, 934, 996, 998, 1030, 1038, 1048, 1056, 1111, 1134, 1139, 1155, 1182, 1251]}, "dispersion_cm-1": {"(ζ, 0, 0)": {"ζ = 0": [0, 0, 0, 60, 84, 95, 115, 130, 137, 149, 171, 178, 190, 198, 203, 207, 225, 231, 236, 245, 247, 253, 259, 297, 306, 318, 340, 348, 357, 388, 397, 405, 420, 451, 453, 488, 488, 511, 524, 525, 553, 554, 563, 568, 593, 618, 624, 738, 760, 932, 946, 995, 1004, 1023, 1034, 1048, 1051, 1102, 1118, 1137, 1138, 1232, 1234], "ζ = 1/4*": [53, 60, 68, 71, 101, 108, 132, 138, 148, 155, 162, 172, 189, 198, 209, 214, 223, 226, 234, 243, 250, 259, 279, 292, 297, 303, 320, 344, 347, 368, 384, 402, 422, 433, 450, 484, 493, 510, 527, 537, 552, 558, 567, 583, 592, 616, 623, 736, 753, 930, 942, 996, 1009, 1021, 1040, 1044, 1050, 1104, 1126, 1136, 1148, 1206, 1248], "ζ = 1/2": [59, 72, 95, 103, 113, 124, 136, 155, 158, 165, 170, 176, 181, 199, 209, 212, 223, 223, 239, 245, 253, 258, 271, 283, 293, 300, 311, 334, 337, 356, 369, 411, 412, 435, 437, 486, 491, 511, 534, 551, 559, 559, 568, 582, 594, 615, 620, 735, 749, 929, 937, 1000, 1013, 1023, 1029, 1045, 1051, 1111, 1124, 1142, 1152, 1198, 1251]}, "(0, ζ, 0)": {"ζ = 0": [0, 0, 0, 51, 84, 95, 118, 131, 137, 149, 171, 178, 189, 198, 203, 209, 225, 227, 236, 246, 247, 253, 283, 295, 303, 318, 327, 348, 355, 388, 390, 405, 425, 442, 453, 488, 488, 511, 524, 528, 551, 554, 565, 568, 595, 618, 634, 739, 760, 932, 960, 1000, 1004, 1034, 1034, 1048, 1055, 1090, 1102, 1137, 1154, 1206, 1234], "ζ = 1/4*": [34, 46, 57, 83, 86, 111, 119, 131, 139, 146, 168, 176, 188, 196, 199, 211, 219, 224, 232, 241, 255, 261, 280, 289, 302, 310, 313, 345, 354, 385, 396, 409, 423, 441, 455, 486, 494, 513, 523, 533, 547, 554, 565, 574, 592, 620, 636, 735, 758, 933, 962, 998, 1009, 1034, 1038, 1044, 1055, 1091, 1103, 1140, 1153, 1202, 1234], "ζ = 1/2": [44, 68, 81, 90, 96, 121, 123, 136, 147, 156, 164, 175, 180, 190, 194, 214, 217, 220, 229, 246, 257, 266, 266, 284, 292, 306, 306, 345, 349, 387, 400, 410, 421, 442, 456, 490, 491, 520, 524, 537, 545, 552, 565, 578, 589, 625, 637, 731, 756, 934, 964, 998, 1012, 1034, 1041, 1041, 1054, 1092, 1103, 1143, 1152, 1199, 1236]}, "(0, 0, ζ)": {"ζ = 0": [0, 0, 0, 53, 95, 95, 116, 130, 137, 149, 171, 178, 189, 198, 204, 218, 225, 227, 235, 245, 247, 253, 262, 289, 309, 318, 334, 348, 354, 388, 405, 408, 420, 450, 453, 488, 488, 511, 524, 525, 533, 554, 560, 568, 600, 618, 618, 744, 760, 932, 937, 1004, 1019, 1034, 1035, 1046, 1048, 1091, 1102, 1137, 1143, 1214, 1234], "ζ = 1/4*": [36, 42, 51, 62, 80, 96, 114, 129, 136, 150, 163, 169, 188, 199, 206, 210, 224, 232, 238, 240, 253, 260, 266, 285, 301, 322, 332, 347, 355, 390, 404, 408, 424, 449, 453, 487, 490, 512, 522, 526, 531, 553, 559, 574, 598, 617, 618, 746, 758, 931, 938, 1006, 1017, 1033, 1035, 1045, 1053, 1092, 1101, 1134, 1146, 1218, 1232], "ζ = 1/2": [44, 49, 70, 75, 89, 100, 110, 121, 133, 147, 151, 167, 181, 203, 207, 213, 218, 231, 240, 246, 255, 267, 270, 279, 294, 325, 329, 346, 355, 392, 403, 408, 428, 447, 453, 487, 490, 516, 519, 524, 530, 552, 558, 579, 595, 618, 618, 749, 756, 930, 939, 1008, 1014, 1032, 1035, 1046, 1056, 1096, 1097, 1133, 1147, 1222, 1229]}}, "density_of_states": {"bin_width_cm-1": 100, "percent_of_modes": [6, 16, 17, 10, 10, 13, 3, 3, 0, 4, 9, 7, 2]}, "mean_frequency_cm-1": 498, "mean_frequency_by_element_cm-1": {"Sr": 107, "Fe": 255, "P": 641, "O": 520}, "debye_temperature_of_the_mean_frequency_K": 956, "widest_gap_cm-1": 167, "branch_groups": [{"branches": 35, "range_cm-1": [0, 463], "kinetic_energy_percent": {"O": 64, "Fe": 16, "P": 11}}, {"branches": 2, "range_cm-1": [482, 496], "kinetic_energy_percent": {"O": 77, "P": 21}}, {"branches": 10, "range_cm-1": [505, 646], "kinetic_energy_percent": {"O": 72, "P": 24}}, {"branches": 2, "range_cm-1": [731, 760], "kinetic_energy_percent": {"P": 53, "O": 47}}, {"branches": 2, "range_cm-1": [927, 966], "kinetic_energy_percent": {"O": 79, "P": 21}}, {"branches": 12, "range_cm-1": [992, 1264], "kinetic_energy_percent": {"O": 69, "P": 31}}], "zero_point_energy_meV_per_atom": 92.7, "vibrational_free_energy_meV_per_atom": {"50 K": 93, "100 K": 91, "200 K": 84, "298 K": 70, "600 K": -4, "1000 K": -152}, "vibrational_entropy_J_per_K_mol_atoms": {"50 K": 1.2, "100 K": 4.1, "200 K": 10.6, "298 K": 16.4, "600 K": 29.6, "1000 K": 41.2}, "isochoric_heat_capacity_J_per_K_mol_atoms": {"50 K": 2.4, "100 K": 6.5, "200 K": 12.5, "298 K": 16.1, "600 K": 21.4, "1000 K": 23.5}, "isochoric_specific_heat_at_298_K_J_per_g_K": 0.619, "mean_on_site_force_constant_N_per_m": {"Sr": 85, "Fe": 271, "P": 1005, "O": 364}, "rms_displacement_along_one_axis_at_298_K_Å": {"Sr": 0.121, "Fe": 0.073, "P": 0.072, "O": 0.097}, "rms_displacement_along_one_axis_at_0_K_Å": {"Sr": 0.048, "Fe": 0.04, "P": 0.04, "O": 0.059}, "rms_displacement_by_axis_at_298_K_Å": {"Sr": {"a": 0.149, "b": 0.09, "c": 0.123}, "Fe": {"a": 0.072, "b": 0.072, "c": 0.075}, "P": {"a": 0.071, "b": 0.07, "c": 0.075}, "O": {"a": 0.096, "b": 0.098, "c": 0.097}}}, "structure": {"cell": {"a": 4.815, "b": 7.146, "c": 7.849, "alpha": 89.91, "beta": 87.62, "gamma": 72.87}, "sites": [["Sr", "1a", 0, 0, 0], ["Fe", "1b", 0, 0, 0.5], ["Fe", "1e", 0.5, 0.5, 0], ["P", "2i", 0.036, 0.3796, 0.2448], ["P", "2i", 0.3814, 0.2306, 0.7013], ["O", "2i", 0.0896, 0.1936, 0.3449], ["O", "2i", 0.112, 0.6474, 0.9198], ["O", "2i", 0.1793, 0.1005, 0.7078], ["O", "2i", 0.1899, 0.447, 0.6508], ["O", "2i", 0.3125, 0.4336, 0.2084], ["O", "2i", 0.3819, 0.8205, 0.4355], ["O", "2i", 0.4912, 0.2401, 0.8823]], "relaxed_in": "r²SCAN+U (U = 2.5 eV on Fe)", "starting_structure": "a measured one from the Crystallography Open Database"}, "ground_state": {"method": "r²SCAN+U", "program": "dft", "energy_above_hull_meV_per_atom": 0, "magnetic_order": "ferrimagnetic"}, "notes_on_the_results": {"notes": ["The zone's boundary is listed only where a wave doubles the cell. The softest mode there has 90% of its kinetic energy on Sr, and moves the atoms mostly along a. Sr moves furthest.", "The remaining notes are on the crystal's structure and ground state.", "Its opposed Fe moments are equal, as in an antiferromagnet, and it counts as ferrimagnetic only because no symmetry relates their sites."]}, "run_times": {"this_property": ["r²SCAN+U single point, 309 runs (spin-polarised): from 19 s (21 atoms, 96 k-points) to 1.9 min (42 atoms, 48 k-points) on 16 vCPUs, summing to 4.2 h.", "PBEsol+U single point (21 atoms, 45 k-points, spin-polarised): 18 s on 4 vCPUs (AMD EPYC).", "PBEsol+U single point (21 atoms, 160 k-points, spin-polarised): 17 s on 16 vCPUs (AMD EPYC).", "PBEsol+U relaxation (21 atoms, 45 k-points, spin-polarised, 7 steps): 16 s on 16 vCPUs (AMD EPYC).", "PBEsol+U single point with band energies, 2 runs (21 atoms, 160 k-points, spin-polarised): 22 s (bands at 52 k-points) and 26 s (bands at 155 k-points) on 16 vCPUs (AMD EPYC).", "PBEsol+U DFPT permittivity and Born charges with their ground state (21 atoms, 60 k-points, 240-point k-mesh for the field's response in a reduced basis, spin-polarised): 6.3 min on 16 vCPUs (AMD EPYC).", "phonopy, phonon spectrum and thermal properties from given force constants (21 atoms): 10 s on 4 vCPUs (AMD EPYC).", "phonopy, phonon density of states from given force constants (21 atoms): 5 s on 4 vCPUs (AMD EPYC).", "phonopy, phonon dispersion from given force constants (21 atoms): 2 s on 4 vCPUs (AMD EPYC).", "Together these used 70 vCPU-hours."]}}